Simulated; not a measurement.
{"material": "amorphous As₂₆Ge₂₆Ga₁₇Se₃₁", "nominal_atomic_percent": {"As": 26.0, "Ga": 17.0, "Ge": 26.0, "Se": 31.0}, "how_its_cells_were_made": "A learned potential (a NEP) cooled 6 melts of about 100 atoms (starting temperature 1200 K) at 0.7 K/ps, under 0.3 GPa, and another, PET-MAD, annealed them. VASP, in r²SCAN+rVV10 without spin, then relaxed each glass's atoms and volume at 0 K. The melts were cooled under a load, which was chosen to bring six trial glasses near their measured densities. So fast a quench leaves more disorder than a real glass has, and the composition may really crystallise or unmix.", "cell": "Number 2 of 6. One cell's values scatter about the glass's.", "atoms_in_the_cell": {"As": 27, "Ga": 17, "Ge": 27, "Se": 32}, "structure": {"method": "A learned potential's quench, last relaxed in r²SCAN+rVV10 by our DFT code.", "cubic_cell_side_angstrom": 13.704, "positions_angstrom": {"As": [[2.87, 7.13, 4.03], [9.08, 3.11, 1.98], [8.13, 5.71, 11.66], [5.22, 3.45, 0.19], [8.32, 11.96, 1.41], [9.62, 5.38, 9.5], [8.1, 12.4, 12.74], [11.26, 12.21, 7.99], [4.86, 1.68, 5.34], [8.66, 1.16, 12.69], [7.1, 9.51, 9.83], [10.68, 13.66, 4.21], [0.48, 2.86, 7.31], [11.65, 3.87, 3.27], [10.03, 12.86, 10.06], [10.63, 0.49, 6.65], [13.27, 0.22, 1.61], [12.53, 3.6, 11.12], [6.91, 7.89, 11.71], [8.26, 4.05, 6.6], [7.0, 0.1, 2.36], [10.5, 1.65, 0.57], [4.02, 7.0, 0.89], [8.26, 8.6, 13.69], [0.12, 7.82, 0.23], [2.81, 4.9, 0.64], [5.95, 4.06, 8.03]], "Ga": [[1.06, 0.68, 12.08], [12.93, 11.71, 12.08], [3.99, 7.92, 6.04], [5.67, 12.27, 12.39], [1.72, 10.5, 7.5], [7.62, 8.76, 4.51], [10.75, 7.81, 4.52], [9.36, 10.84, 7.27], [0.61, 8.5, 10.36], [8.92, 10.81, 10.8], [8.35, 6.15, 0.49], [2.56, 11.69, 10.42], [13.25, 7.4, 6.89], [4.65, 0.96, 10.64], [7.29, 5.63, 5.05], [4.09, 11.09, 4.11], [2.0, 1.11, 8.21]], "Ge": [[11.68, 2.66, 7.5], [7.18, 2.04, 0.72], [6.71, 10.14, 1.12], [12.21, 3.64, 13.65], [10.35, 9.54, 12.42], [0.43, 5.41, 0.81], [0.17, 4.91, 3.22], [12.43, 1.57, 3.54], [11.78, 5.88, 10.66], [0.6, 1.83, 5.12], [6.4, 2.44, 9.85], [10.5, 3.08, 9.77], [3.48, 4.15, 7.31], [7.32, 2.01, 5.61], [8.25, 0.54, 7.28], [11.67, 7.42, 12.69], [5.6, 6.33, 9.18], [8.66, 1.28, 9.63], [8.69, 1.38, 3.66], [0.53, 6.78, 4.74], [4.25, 7.62, 12.14], [5.99, 5.54, 1.22], [6.27, 4.06, 11.73], [1.54, 12.96, 2.88], [10.7, 4.1, 5.64], [4.94, 13.41, 3.78], [3.5, 4.87, 4.82]], "Se": [[7.32, 12.08, 6.97], [1.46, 7.08, 12.06], [0.87, 1.91, 0.46], [2.67, 9.43, 9.52], [8.72, 6.83, 3.42], [2.11, 10.66, 2.85], [11.52, 11.03, 0.21], [12.59, 0.26, 11.29], [5.71, 9.32, 3.16], [4.73, 0.62, 13.0], [10.96, 6.48, 6.52], [12.48, 9.99, 10.41], [4.89, 12.26, 10.04], [9.2, 8.9, 8.74], [12.76, 8.17, 3.35], [1.1, 12.57, 8.7], [4.24, 0.52, 7.35], [2.44, 1.97, 10.49], [2.01, 3.28, 3.57], [1.69, 12.01, 12.64], [3.33, 6.59, 7.97], [10.77, 5.83, 0.62], [3.42, 0.49, 2.14], [4.3, 5.28, 11.03], [5.68, 4.55, 3.54], [9.62, 10.0, 4.87], [1.32, 13.27, 5.24], [13.66, 6.49, 9.08], [6.48, 7.6, 6.31], [3.97, 10.36, 6.46], [4.75, 10.43, 13.59], [13.38, 9.78, 6.61]]}}, "density": {"method": "The volume that VASP's r²SCAN+rVV10 gave after the learned potential's quench.", "known_error": "It was about 4% under the measured density in 32 chalcogenide glasses and films.", "g_per_cm3": 4.97}, "thermal_conductivity": {"method": "Calculated by the harmonic theory of Allen and Feldman, in r²SCAN+rVV10 without spin, by our plane-wave PAW DFT code. That relaxed the cell's atoms again at its volume, to 0.003 eV/Å, and found its force constants by perturbation theory, at 420 eV and Γ. They were interpolated to 4×4×4 wavevectors. The long-ranged forces of the Born charges are left out in this cell, where the filled and empty levels at that k-point, which may be a defect's, lie within 0.5 eV, and the levels there are smeared by 0.05 eV. A mode's diffusivity sums its couplings to the others by the heat flux, and we gave that sum's delta function a Gaussian's standard deviation of 0.49 meV, which is four spacings of the lower half of the modes. The modes have Bose–Einstein statistics, and the structure is frozen at every temperature. Anharmonicity, the long free paths of sound waves, any electrons' heat and a film's interfaces are left out.", "known_error": "It usually reads low, and it failed its check on changes. For about 35 chalcogenide glasses and films at room temperature, it gave a median of about 0.75 of the measured value, and 0.6 to 1.15 for eight in ten. Most bulk selenides read about 0.7, as did Ge₂Sb₂Te₅, the best-measured film, while one laboratory's films and two Te-rich glasses mostly read high. It followed the changes among bulk Ge–Ga–Se glasses, but among like tellurides it did worse than assuming none. Other temperatures are unchecked, and many such glasses soften or crystallise below 600 K.", "at_300_k_w_per_m_k": 0.232, "along_x_y_and_z_at_300_k_w_per_m_k": [0.232, 0.228, 0.235], "by_temperature_w_per_m_k": {"100 K": 0.2, "150 K": 0.218, "200 K": 0.226, "250 K": 0.23, "300 K": 0.232, "400 K": 0.234, "500 K": 0.235, "600 K": 0.236}}, "run_times": ["r²SCAN+rVV10 relaxation, perturbation theory and Allen–Feldman sums in our DFT code (103 atoms): 3,500 s on 16 vCPUs (AMD EPYC)."]}